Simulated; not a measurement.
{"formula": "MgZrAu4", "space_group": "Cmmm", "property": "optical response and colour of a metal", "method": {"name": "r²SCAN", "program": "dft", "known_error": "In our tests on 21 metals, its reflectance near 633 nm missed the measured one by 4 percentage points in the median, but by 19 to 28 in copper, TiN and AuAl₂, and in an earlier test by 38 in VN."}, "notes": ["The spectrum is that of independent particles, without local fields or spin–orbit coupling. The free electrons' damping isn't calculated, but taken as 0.1 eV. The transitions between bands are smeared by 0.1 eV, and their lifetimes, which would smooth peaks and dips, are left out.", "A reflectance is a flat surface's at normal incidence, and the colour is that of its mirror reflection in daylight. They and ε are means over polarisations. The film is free-standing and has that mean ε, and the sunlight is AM1.5G. The sphere is far smaller than the wavelength, and a value for a range is a mean over photon energy.", "r²SCAN puts the filled d bands of Au too high, so any transitions from them begin too low, in a true metal by some tenths of an eV.", "The lowest plasmon is taken as the first energy at which ε₁ rises through zero with an ε₂ under 2, or under 5 if that zero is sharp. The strongest peak of energy loss can lie far higher. Over 8 eV ε₁ often grazes zero, so the plasmon can be many eV wide, and another zero could have counted. Its energy hasn't been tested against measurement."], "caution": "The crystal's structure or ground state is in some doubt; see the notes after the results.", "values": {"unscreened_plasma_energy_of_free_electrons_eV": 4.38, "least_unscreened_plasma_energy_over_polarisations_eV": 4.01, "polarisation_of_plasmon_and_onset": "along a", "lowest_plasmon_eV": 11.5, "interband_onset_eV": null, "reflectance_percent": {"450 nm": 51, "550 nm": 50, "633 nm": 45, "650 nm": 45}, "permittivity_at_633_nm": {"ε1": 11, "ε2": 15}, "interband_ε2": {"0.5 eV": 36, "0.75 eV": 24, "1 eV": 12, "1.25 eV": 12, "1.5 eV": 13, "2 eV": 16, "3 eV": 15, "5 eV": 11}, "colour_CIELAB": {"L*": 76, "a*": -4, "b*": -2, "C*": 5}, "sunlight_absorbed_by_an_opaque_piece_percent": 49, "daylight_through_a_10_nm_film_percent": 22, "width_of_hyperbolic_range_eV": 0.0, "absorption_of_a_small_sphere_in_water_um2_per_um3": {"400 to 700 nm": 12, "700 to 1350 nm": 7.6}, "mean_interband_ε2_from_800_to_2500_nm": 18}, "structure": {"cell": {"a": 4.976, "b": 8.74, "c": 5.001}, "sites": [["Mg", "2a", 0, 0, 0], ["Zr", "2c", 0.5, 0, 0.5], ["Au", "4i", 0, 0.3364, 0], ["Au", "4j", 0, 0.1639, 0.5]], "relaxed_in": "r²SCAN", "starting_structure": "a guess, made by putting other elements into another crystal's structure, and relaxing or resizing it with learned potentials"}, "ground_state": {"method": "r²SCAN", "program": "dft", "energy_above_hull_meV_per_atom": 0, "magnetic_order": "none"}, "notes_on_the_results": {"notes": ["The free electrons' plasma energy is 4.38 eV (4.8 along a, 4.3 along b and 4.0 along c). The plasmon is given for light polarised along a, where the crystal conducts best. That polarisation's ε₁ first rises through zero at 1.16 eV, but with an ε₂ of 8.1 that is too damped to count as a plasmon. The lowest zero that is sharp, or has little loss, is the plasmon at 11.50 eV.", "Up to 8 eV, the mean ε₂ of the transitions between bands has a local peak of 22 at 2.4 eV. For light polarised along a, the ε₂ of the transitions between bands is already over 1 at 0.3 eV, the lowest energy that is looked at, so no onset is given. A clear window, in which it stays under 1 just above the plasmon, is looked for only where the plasmon lies under 5 eV.", "At 633 nm, depending on the polarisation, it reflects 43% along a, 48% along b and 44% along c, a contrast of 5 points.", "Between 0.5 and 5 eV, a small sphere of it in water absorbs with its most prominent peak at 1.13 eV, where its cross-section for each volume is 10 μm² per μm³ and ε is −1.6 + 8.0i for the polarisation that absorbs most. By 5 eV that cross-section has risen further, to 48. The sphere's plasmon needs ε₁ near −3.5 and a small ε₂.", "From 2.77 eV to 3.85 eV, ε₁ is negative for one polarisation and positive for another, and that is the widest of several such stretches. But to count as hyperbolic it has to be larger in size than ε₂ in both, and no such range is 0.05 eV wide. Within that stretch it comes nearest at 3.24 eV, where ε is −5.2 + 11i along a, 4.5 + 12i along b and 0.88 + 12i along c.", "The remaining notes are on the crystal's structure and ground state.", "Learned potentials relaxed some other structures of this formula and put them higher, and DFT didn't calculate them, so one may still be lower."]}, "run_times": {"this_property": ["r²SCAN single point with independent-particle optics (6 atoms, 560 k-points, 280-point k-mesh for the optics, 88 bands, k·p interpolation between the k-points): 48 s on 4 vCPUs (AMD EPYC)."]}}